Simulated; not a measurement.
{"formula": "Na3Bi2MnS6", "space_group": "C2/m", "property": "refractive index and optical absorption", "method": {"name": "r²SCAN by independent particles, moved to HSE06's gap, without excitons, local fields, phonons or spin–orbit coupling", "program": "dft", "known_error": "We have no test on magnets, and in our tests on 54 other crystals with direct gaps over 1.2 eV, it missed the refractive index measured below the gap by 3% on average."}, "notes": ["HSE06 can hold up moments and open a false gap in a compound that is really a metal, as many with one d electron or a mixed valence are.", "The onsets share the error of HSE06's gap. In our tests on 44 magnetic insulators of 3d metals, HSE06 missed the measured gap, mostly an edge of absorption, by 0.7 eV on average, and was usually too wide.", "Coordinates of k are in the reciprocal axes of the conventional cell.", "The remaining notes are on the crystal's structure and ground state.", "Without spin–orbit coupling, the gap in r²SCAN of a compound of Pb, Bi or Po can be far wider than the real one, as it is in PbTe and Bi₂Te₃.", "r²SCAN can choose the wrong magnetic order, or give one to a crystal that really has none."], "caution": "Some of these results are doubtful; see the notes after them.", "structure": {"cell": {"a": 6.783, "b": 11.845, "c": 7.016, "beta": 108.84}, "sites": [["Na", "2a", 0, 0, 0], ["Na", "4g", 0, 0.3284, 0], ["Bi", "4h", 0, 0.1695, 0.5], ["Mn", "2d", 0, 0.5, 0.5], ["S", "4i", 0.2841, 0, 0.7128], ["S", "8j", 0.2324, 0.3454, 0.7312]], "relaxed_in": "r²SCAN", "starting_structure": "a calculated one from the Alexandria database"}, "values": {"refractive_index_at_long_wavelengths": 3.03, "electronic_permittivity": 9.19, "refractive_index_at_589_nm": 3.09, "refractive_index_at_589_nm_by_polarisation": {"at 30° from c": 2.78, "along b": 3.1, "at 11° from a": 3.37}, "birefringence_at_long_wavelengths": 0.42, "birefringence_at_589_nm": 0.596, "abbe_number": null, "onset_of_direct_absorption_at_1_per_μm_eV": 0.62, "onset_above_band_gap_eV": 0.12, "onset_of_direct_absorption_at_10_per_μm_eV": 1.99, "direct_absorption_at_589_nm_per_μm": 9.4, "efficiency_of_an_ideal_solar_cell_0.5_μm_thick_by_direct_absorption_percent": 12.3}, "ground_state": {"method": "r²SCAN", "program": "dft", "energy_above_hull_meV_per_atom": 48, "magnetic_order": "ferromagnetic", "kind_of_order_is_decided_in_this_method": false}, "notes_on_the_results": {"notes": ["Every transition is moved up by 0.39 eV, which makes the least direct gap 0.57 eV, as in HSE06. The band gap in HSE06 is 0.50 eV, and without a phonon or the flip of a spin nothing is absorbed between the two.", "The transition across r²SCAN's least direct gap, at the zone-boundary point k = (0, 1, 0), is forbidden or nearly so: its Kane energy 2|p|²/m is under 0.01 eV. The first transition at that point whose mean Kane energy is 1 eV or more lies 1.84 eV higher.", "Some polarisation reaches 1 per μm at 0.58 eV, and at 0.75 eV all of them do, a spread of 0.18 eV. The first polarisation lies along b and the last at 23° from c, 90° apart.", "Up to 8 eV, the mean ε₂, smoothed by 0.1 eV, has peaks of 2.6 at 0.9 eV and 15 at 4.5 eV.", "Light of 589 nm lies above the direct gap, so the index there is the real part of a complex one, which we haven't tested and which can change fast with the wavelength. The mean index doesn't rise from 656 nm to 486, where it is 3.30 and 3.21, so it has no Abbe number.", "Sunlight (AM1.5G) offers 66.8 mA/cm² above the band gap of 0.50 eV, of which a film 500 nm thick on a mirror, with no reflection at its front, absorbs 56.8 by direct transitions. With only the radiative loss of a perfect absorber with that gap, a film's efficiency would be 12.3%. That is as uncertain as the absorption near the edge.", "The shift exceeds the gap that it corrects, so the strength of the absorption near the edge is uncertain. Where that absorption is strong, the index is uncertain too, even at long wavelengths. In a magnet one shift for all transitions is crude, and those within an ion's own shell, which colour many such crystals, are missing. If p, d or f levels of Bi form a band edge, spin–orbit coupling mixes them, which can brighten a weak or forbidden transition, though not one that parity forbids, and can shrink the spread between polarisations.", "The remaining notes are on the crystal's structure and ground state.", "The magnetic order is undecided, since the lowest states are too close to rank with confidence.", "The gap depends on the order: in r²SCAN and on the same k-points, another state, with opposed spins and no net moment, has a gap that is 0.19 eV wider."]}, "run_times": {"this_property": ["HSE06 single point with band energies, 3 runs (12 atoms, 3×3×3 k-mesh, spin-polarised): from 39 s to 52 s (both of those: bands at 10 k-points) on 16 vCPUs (Intel Xeon), summing to 2.2 min.", "PBEsol+U single point, 2 runs (12 atoms, 12 k-points, spin-polarised): 7 to 12 s each on 4 vCPUs (Intel Xeon).", "PBEsol+U search for the lowest filling of the orbitals (12 atoms, 12 k-points, spin-polarised, light settings): 11 s on 4 vCPUs (Intel Xeon).", "r²SCAN single point with independent-particle optics (12 atoms, 192 k-points, 112 bands, k·p interpolation between the k-points, spin-polarised): 73 s on 16 vCPUs (Intel Xeon).", "r²SCAN single point with independent-particle optics (12 atoms, 192 k-points, 1 k-point for the optics, 21 empty bands, spin-polarised): 46 s on 16 vCPUs (Intel Xeon).", "Together these used 69 vCPU-minutes."]}}